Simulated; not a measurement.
{"formula": "InGaSb2", "space_group": "I-42d", "property": "surface energy and band edges", "of": {"face": "(1 0 1)", "termination": "half a plane of Sb, with Ga at 0.71 Å beneath it as cut"}, "method": {"name": "r²SCAN+rVV10 on a slab, with HSE06 for the band edges that are marked so", "program": "dft", "known_error": "In our tests on ten faces, ionisation energies were on average 0.4 eV off in HSE06 and 0.8 in r²SCAN, and up to 1.1 and 1.7 too low (MgO), and seven faces' affinities 0.3 and 0.4 eV off on average, and up to 0.9 and 1.2; the surface energy is untested."}, "notes": ["The cut leaves half of one plane on each side, and a face that ends in a whole plane can have very different values.", "The cut breaks 6.7 Ga–Sb (2.65 Å) and 2.2 In–Sb (2.82 Å) bonds per nm², for the two new faces together.", "The slab is bare and stoichiometric. A learned potential (PET-OMat) chose its cut and starting positions, from which r²SCAN+rVV10 relaxed it, with its middle held. A reconstruction may have been missed.", "The remaining notes are on the crystal's structure and ground state.", "The ground state's two gaps alone don't show whether spin–orbit coupling has inverted the bands.", "With spin–orbit coupling a gap in r²SCAN+rVV10 is usually too narrow, unless the bands are inverted, so it needn't be nearer the real one than the gap without."], "caution": "Some of these results are doubtful; see the notes after them.", "structure": {"cell": {"a": 6.322, "c": 12.56}, "sites": [["In", "4a", 0, 0, 0], ["Ga", "4b", 0, 0, 0.5], ["Sb", "8d", 0.2729, 0.25, 0.125]], "relaxed_in": "r²SCAN+rVV10", "starting_structure": "a calculated one from the Alexandria database", "slab": {"atoms": 64, "thickness_A": 22.6, "surface_cell": {"a": 6.32, "b": 14.06, "gamma": 90.0}}}, "values": {"surface_energy_J_per_m2": 0.75, "ionisation_energy_eV": 4.61, "electron_affinity_eV": 4.33, "ionisation_energy_hse06_eV": 4.72, "electron_affinity_hse06_eV": 4.14, "gap_at_face_eV": 0.28, "tensile_surface_stress_averaged_over_directions_N_per_m": 1.3, "outer_atoms_move_out_from_slab_middle_A": {"Sb": -0.15}}, "ground_state": {"method": "r²SCAN+rVV10", "program": "dft", "energy_above_hull_meV_per_atom": 5, "magnetic_order": "none"}, "notes_on_the_results": {"notes": ["Relaxing forms new Sb–Sb bonds of 2.97 Å.", "It moves Ga atoms by up to 1.8 Å, so the values are of a face that has rearranged, and may no longer end as it was cut.", "The values leave out spin–orbit coupling, which takes the crystal's gap from 0.28 to 0.06 eV, and can move both band edges. If it inverts the bands, the real face may have states that cross the gap.", "Another cut of this face gives 0.72 J/m².", "The remaining notes are on the crystal's structure and ground state.", "In r²SCAN+rVV10, a gap as narrow as this crystal's is often half the real one, or less."]}, "run_times": {"this_property": ["The learned potential PET-OMat, first guess at the structure, which DFT may not use (8 atoms): 7 s on 4 vCPUs (Intel Xeon).", "The learned potential PET-OMat, screening and relaxations of candidate slabs, 3 runs (at most 128 atoms): from 64 s (1 face) to 4.8 min (13 faces) on 16 vCPUs, summing to 7.2 min.", "r²SCAN+rVV10 relaxation in a fixed cell, 8 runs (cell with vacuum): from 27 s (32 atoms, 8 k-points, 4 steps) to 2.5 min (64 atoms, 8 k-points, 7 steps) on 16 vCPUs (AMD EPYC), summing to 11 min.", "r²SCAN+rVV10 single point, 17 runs: from 14 s (24 atoms, 9 k-points, cell with vacuum) to 2.1 min (48 atoms, 49 k-points, cell with vacuum) on 16 vCPUs (AMD EPYC), summing to 13 min.", "r²SCAN+rVV10 single point, 2 runs: 11 s (8 atoms, 128 k-points) and 42 s (16 atoms, 60 k-points) on 4 vCPUs (AMD EPYC).", "r²SCAN+rVV10 single point with band energies, 4 runs (cell with vacuum): from 89 s (40 atoms, 16 k-points, bands at 20 k-points) to 2.9 min (64 atoms, 10 k-points, bands at 14 k-points) on 16 vCPUs (AMD EPYC), summing to 8.8 min.", "r²SCAN+rVV10 single point with band energies (8 atoms, 75 k-points, bands at 1 k-point): 9 s on 4 vCPUs (AMD EPYC).", "HSE06 single point with band energies, 2 runs (8 atoms, 75 k-points): 27 s (bands at 1 k-point) and 82 s (bands at 3 k-points) on 16 vCPUs (AMD EPYC).", "HSE06 single point, 2 runs (cell with vacuum): 10 min (24 atoms, 9 k-points) and 28 min (32 atoms, 6 k-points) on 16 vCPUs (AMD EPYC).", "HSE06 single point, 2 runs (48 atoms, 6 k-points, cell with vacuum): 2.5 to 2.7 h each on 32 vCPUs (AMD EPYC).", "Together these used 188 vCPU-hours.", "These runs were for 5 cuts of its faces together."]}}